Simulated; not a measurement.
{"formula": "Ga13Sn3", "space_group": "Amm2", "property": "plasma frequency and Fermi velocity", "method": {"name": "r²SCAN", "program": "The DFT code and BoltzTraP2 26.3.1", "known_error": "In our tests on 28 metals, its plasma frequencies missed the measured ones by 13% in the median and were mostly too high, most of all in the magnets Fe and FeSn, at 1.7 and 2.6 times the measured."}, "notes": ["BoltzTraP2 interpolated the bands from 5517 irreducible k-points. The sums over the Fermi surface are at 300 K, without spin–orbit coupling. The plasma frequency is Drude's, unscreened. All electrons are taken to have one mean free path λ, which isn't calculated. Correlations that make electrons heavier are left out.", "The remaining notes are on the crystal's structure and ground state.", "r²SCAN puts grey tin, the reference for Sn, about 0.1 eV per atom too far below white tin, the metal (against the real difference in Mehl et al., arXiv:2010.07168). So a metal's formation energy can be about 0.1 eV too high for each Sn atom, as our fit to measured intermetallics also finds, with a wide scatter. That changes its energy above the hull only where elemental Sn is a competing phase."], "caution": "The crystal's structure or ground state is in some doubt; see the notes after the results.", "structure": {"cell": {"a": 7.664, "b": 7.587, "c": 11.152}, "sites": [["Ga", "2a", 0, 0, -0.0825], ["Ga", "2a", 0, 0, 0.4329], ["Ga", "2b", 0.5, 0, 0.5], ["Ga", "4c", 0.2012, 0, 0.2342], ["Ga", "4d", 0, 0.2367, 0.1063], ["Ga", "4e", 0.5, 0.2196, 0.2608], ["Ga", "8f", 0.2602, 0.2515, 0.9379], ["Sn", "2b", 0.5, 0, 0.048], ["Sn", "4c", 0.2426, 0, 0.7114]], "relaxed_in": "r²SCAN", "starting_structure": "a calculated one from the Alexandria database"}, "values": {"plasma_frequency_eV": 6.8, "rms_fermi_velocity_1e5_m_per_s": 9.69, "resistivity_times_mean_free_path_1e-16_ohm_m2": 11.3, "lowest_plasma_frequency_eV": 6.5, "highest_plasma_frequency_eV": 6.98, "resistivity_times_mean_free_path_along_best_axis_1e-16_ohm_m2": 10.7, "resistivity_times_mean_free_path_along_worst_axis_1e-16_ohm_m2": 12.0}, "ground_state": {"method": "r²SCAN", "program": "dft", "energy_above_hull_meV_per_atom": 143, "magnetic_order": "none"}, "notes_on_the_results": {"notes": ["The plasma frequency is 6.98 eV along b, 6.91 along a and 6.50 along c, with a root mean square of 6.80. On their own k-mesh, these sums have 0.38 states per eV and atom at the Fermi level.", "The resistivity times λ is 10.7 × 10⁻¹⁶ Ω m² along b, 11.1 along a and 12.0 along c, with a harmonic mean of 11.3.", "The remaining notes are on the crystal's structure and ground state.", "The crystal's relaxation moved far from the starting structure."]}, "run_times": {"this_property": ["r²SCAN single point with band energies, 15 runs (16 atoms, 144 k-points): from 20 s (bands at 48 k-points) to 4.1 min (bands at 1,379 k-points) on 16 vCPUs, summing to 35 min.", "BoltzTraP2, band interpolation and Boltzmann transport, 5 runs (16 atoms, 9 bands): from 12 s (124 irreducible k-points) to 51 s (2,035 irreducible k-points) on 4 vCPUs (AMD EPYC), summing to 2.0 min.", "BoltzTraP2, band interpolation and Boltzmann transport (16 atoms, 9 bands, 5,517 irreducible k-points): 1.8 min on 32 vCPUs (AMD EPYC).", "Together these used 10 vCPU-hours."]}}